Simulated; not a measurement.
{"formula": "GaP", "space_group": "F-43m", "property": "point defect", "of": {"defect": "P vacancy"}, "method": {"name": "HSE06 supercell at one k-point, with the atoms relaxed from where r²SCAN left them after a search in PBEsol, and corrected for its size, with r²SCAN's changes of energy in a larger supercell of 128 atoms", "program": "VASP 6.6.1, with our DFT code for the band gap and the permittivities, and pydefect 0.10.1 for the correction", "known_error": "Seven anion vacancies' levels were 0.5 eV from measured ones on average; those tests had no larger supercell and no relaxation in the hybrid."}, "notes": ["The remaining notes are on the crystal's structure and ground state.", "The gap in r²SCAN is typically 20 to 30% too narrow, by our tests."], "caution": "Some of these results are doubtful; see the notes after them.", "structure": {"cell": {"a": 5.452}, "sites": [["Ga", "4a", 0, 0, 0], ["P", "4c", 0.25, 0.25, 0.25]], "relaxed_in": "r²SCAN", "starting_structure": "a measured one from the Crystallography Open Database"}, "values": {"host_band_gap_eV": 2.27, "stable_charges": [1, 0, -1, -2, -3], "further_charges_may_be_stable": true, "transition_levels": [{"charges": "+1/0", "above_valence_band_eV": 1.35, "below_conduction_band_eV": 0.92}, {"charges": "0/-1", "above_valence_band_eV": 1.44, "below_conduction_band_eV": 0.83}, {"charges": "-1/-2", "above_valence_band_eV": 1.78, "below_conduction_band_eV": 0.48}, {"charges": "-2/-3", "above_valence_band_eV": 2.17, "below_conduction_band_eV": 0.09}], "capture_of_a_carrier": {"charge_before": 0, "captures": "hole", "zero_phonon_line_eV": 1.35, "relaxation_energy_eV": 0.43, "mean_phonon_energy_meV": 20, "huang_rhys_factor": 21.8, "classical_barrier_to_nonradiative_capture_eV": 0.48, "emission_peak_if_radiative_eV": 0.91, "emission_width_at_300_K_eV": 0.36}}, "ground_state": {"method": "r²SCAN", "program": "our DFT code", "energy_above_hull_meV_per_atom": 0, "magnetic_order": "none"}, "notes_on_the_results": {"notes": ["Charges from +3 to −3 were calculated, in a supercell of 54 atoms whose images lie 11.6 Å apart. There, at one mean-value k-point, away from Γ, VASP relaxed 18 defect structures with PBEsol, and then, with r²SCAN, the best at each charge that the defect held. A relaxation stops, often at its first step in the second functional, once it is predicted to gain under 4 meV more in the first or 8 meV in the second, and that gain is counted. One that runs out of steps may have up to 50 meV left. The size correction (after Kumagai and Oba) uses a static permittivity of 11.4.", "VASP then relaxed the perfect cell and five of the defect's structures in HSE06, on the same lattice. The perfect cell's atoms hardly moved. The valence-band top is the perfect cell's highest level, moved by r²SCAN's step from its k-point to the true top, and the gap of 2.3 eV is HSE06's by our DFT code.", "With r²SCAN, VASP also relaxed the states that are stable or nearly so in a larger supercell, of 128 atoms whose images lie 15.4 Å apart, and corrected them likewise. That changed their energies by +0.15 eV at +1, +0.20 eV at 0, +0.22 eV at −1, +0.12 eV at −2 and +0.15 eV at −3. HSE06 wasn't run in that cell, and its energies at those charges are given the same changes. A still larger cell might move a level by up to as much again, either way.", "As the Fermi level rises through the gap, the defect's charge goes from +1 to 0, then −1, then −2, then −3. (+1/0) lies 1.35 eV above the valence-band top and 0.92 eV below the conduction-band bottom. (0/−1) lies 1.44 eV above the valence-band top and 0.83 eV below the conduction-band bottom. (−1/−2) lies 1.78 eV above the valence-band top and 0.48 eV below the conduction-band bottom. (−2/−3) lies 2.17 eV above the valence-band top and 0.09 eV below the conduction-band bottom.", "Counting from the valence-band top, the study from r²SCAN's energies, in the same gap, has (+1/0) at 1.19 eV; (0/−1) at 1.36 eV; (−1/−2) at 1.70 eV; (−2/−3) at 2.08 eV.", "At a charge of +1, its 4 nearest Ga (at first 2.36 Å away) move by up to 0.3 Å outwards and 0.2 Å inwards. At a charge of 0, with one unpaired electron and 59% of the atoms' spin on two Ga, its 4 nearest Ga (at first 2.36 Å away) move about 0.15 Å inwards. At a charge of −1, its 4 nearest Ga (at first 2.36 Å away) move by up to 0.3 Å outwards and 0.8 Å inwards. At a charge of −2, with one unpaired electron and 62% of the atoms' spin on three Ga, its 4 nearest Ga (at first 2.36 Å away) move about 0.4 Å inwards. At a charge of −3, its 4 nearest Ga (at first 2.36 Å away) move about 0.5 Å inwards.", "The defect's own relaxation in HSE06 gained 0.00 eV at +1, 0.00 eV at 0, 0.00 eV at −1, 0.00 eV at −2 and 0.00 eV at −3.", "At a charge of 0 the defect can capture a hole from the valence-band top, which frees 1.35 eV. The atoms then move, by 6.5 amu^½ Å in mass-weighted distance, and give 0.43 eV to phonons, so the emission peaks at 0.91 eV. Of that relaxation, 0.05 eV is the correction for the cell's size, mostly for the ions' polarisation beyond it. The motion and its forces are only those within the cell. By the forces that set off that motion, the phonons' mean energy is 20 meV, and so the Huang–Rhys factor is 22. That makes the band 0.22 eV wide at half its height in the cold, and 0.36 eV at 300 K. The two states' parabolas cross 0.48 eV up, which is the classical barrier to capture without light. Any error in HSE06's gap passes into these energies. Stiff modes rule the phonons' mean energy, so the Huang–Rhys factor is a lower bound. In our one test, HSE06 put the emission of C in GaN 0.6 eV too low.", "That near the conduction-band bottom, and at so high a charge, (−2/−3) may not lie in the gap at all, given the error of the correction for the cell's size.", "The study in r²SCAN has these doubts, which the hybrid hasn't tested. With the Fermi level at the conduction-band bottom, Ga on P's site and a distant vacancy of Ga together cost 0.9 eV less, so there this vacancy may turn into such a pair.", "The charge 0 is stable by only 0.04 eV, which is within this method's error, so it may not be stable at all."]}, "run_times": {"this_property": ["Our DFT code, r²SCAN single point (2 atoms, 6×6×6 k-mesh): 5 s on 4 vCPUs (Intel Xeon).", "Our DFT code, HSE06 single point with band energies (2 atoms, 6×6×6 k-mesh, bands at 2 k-points): 8 s on 16 vCPUs (AMD EPYC).", "Our DFT code, r²SCAN single point with band energies (2 atoms, 432 k-points, bands at 4 k-points): 2 s on 4 vCPUs (AMD EPYC 9R45).", "Our DFT code, r²SCAN DFPT Γ-point phonons, permittivity and Born charges with their ground state (2 atoms, 7×7×7 k-mesh, 12×12×12 k-mesh for the density and further k-points of its own for the field's response): 9 s on 4 vCPUs (Intel Xeon 6975P-C).", "pydefect, finite-size charge corrections, 29 runs: 2 to 3 s each on 4 vCPUs, summing to 60 s.", "Its runs, timed or not, include those on the perfect crystal, and the semilocal search for the defect's structures."]}}